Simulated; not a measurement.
{"formula": "ZnMn2(PO4)2·H2O", "space_group": "P2_1/c", "property": "refractive index and optical absorption", "method": {"name": "r²SCAN+U by independent particles, moved to HSE06's gap, without excitons, local fields, phonons or spin–orbit coupling", "program": "dft", "known_error": "We have no test on magnets, and in our tests on 54 other crystals with direct gaps over 1.2 eV, it missed the refractive index measured below the gap by 3% on average."}, "notes": ["In a magnet one shift for all transitions is crude, and those within an ion's own shell, which colour many such crystals, are missing.", "The onsets share the error of HSE06's gap. We have no test on such salts of divalent manganese, and in our tests on ten ionic halides without moments, to which it gave 4 to 6 eV, HSE06 was 1.1 to 2.6 eV narrower than the measured band gap.", "The remaining notes are on the crystal's structure and ground state.", "In our tests on oxides of divalent Mn or Ni, the gap in r²SCAN with a U was mostly too narrow, by up to 1.8 eV.", "r²SCAN+U can choose the wrong magnetic order, or give one to a crystal that really has none."], "caution": "The crystal's structure or ground state is in some doubt; see the notes after the results.", "structure": {"cell": {"a": 8.186, "b": 10.179, "c": 9.426, "beta": 118.08}, "sites": [["Zn", "4e", 0.0657, 0.1192, 0.4383], ["Mn", "4e", 0.2607, 0.6157, 0.7809], ["Mn", "4e", 0.4197, 0.6402, 0.5334], ["H", "4e", 0.1972, 0.0965, 0.8227], ["H", "4e", 0.2682, 0.1301, 0.0013], ["P", "4e", 0.0229, 0.1773, 0.1352], ["P", "4e", 0.3756, 0.5846, 0.1726], ["O", "4e", 0.0279, 0.7215, 0.7707], ["O", "4e", 0.1128, 0.063, 0.2583], ["O", "4e", 0.1503, 0.6322, 0.5167], ["O", "4e", 0.1642, 0.2338, 0.0869], ["O", "4e", 0.1721, 0.5326, 0.0935], ["O", "4e", 0.3049, 0.0854, 0.9275], ["O", "4e", 0.3925, 0.6852, 0.3001], ["O", "4e", 0.4115, 0.6499, 0.0427], ["O", "4e", 0.4913, 0.5316, 0.7524]], "relaxed_in": "r²SCAN+U (U = 1.7 eV on Mn)", "starting_structure": "a measured one from the Crystallography Open Database"}, "values": {"refractive_index_at_long_wavelengths": 1.67, "electronic_permittivity": 2.79, "refractive_index_at_589_nm": 1.69, "refractive_index_at_589_nm_by_polarisation": {"nearly perpendicular to the bc plane": 1.67, "along b": 1.69, "at 5° from c": 1.7}, "birefringence_at_long_wavelengths": 0.033, "birefringence_at_589_nm": 0.035, "abbe_number": 64, "onset_of_direct_absorption_at_1_per_μm_eV": 6.1, "onset_above_band_gap_eV": 1.3, "onset_of_direct_absorption_at_10_per_μm_eV": 7.35, "direct_absorption_at_589_nm_per_μm": 0, "efficiency_of_an_ideal_solar_cell_0.5_μm_thick_by_direct_absorption_percent": 0.0}, "ground_state": {"method": "r²SCAN+U", "program": "dft", "energy_above_hull_meV_per_atom": 0, "magnetic_order": "antiferromagnetic"}, "notes_on_the_results": {"notes": ["Every transition is moved up by 1.12 eV, which makes the least direct gap 4.79 eV, as in HSE06. That is also its band gap.", "The transition across r²SCAN+U's least direct gap, at Γ, is forbidden or nearly so: its Kane energy 2|p|²/m is under 0.01 eV. The first transition at that point whose mean Kane energy is 1 eV or more lies 2.33 eV higher.", "Direct absorption that is under 1 per μm, but can still matter in a thick piece, begins at the least direct gap of 4.79 eV.", "Some polarisation reaches 1 per μm at 6.01 eV, and at 6.21 eV all of them do, a spread of 0.21 eV. The first polarisation lies perpendicular to the bc plane and the last at 19° from c, 70° apart.", "The remaining notes are on the crystal's structure and ground state.", "In rougher runs, whose k-points may differ, another magnetic order lies only 1.8 meV per Mn above the one that is given, and has a gap in r²SCAN+U that is about 0.3 eV narrower."]}, "run_times": {"this_property": ["HSE06 single point with band energies (64 atoms, 8 k-points, bands at 5 k-points, spin-polarised): 99 s on 32 vCPUs (AMD EPYC).", "r²SCAN+U single point with independent-particle optics (64 atoms, 60 k-points, 30-point k-mesh for the optics, 418 bands, k·p interpolation between the k-points, spin-polarised): 5.3 min on 16 vCPUs (AMD EPYC).", "r²SCAN+U single point with independent-particle optics (64 atoms, 60 k-points, 1 k-point for the optics, 140 empty bands, spin-polarised): 6.7 min on 16 vCPUs (AMD EPYC).", "Together these used 4.1 vCPU-hours."]}}